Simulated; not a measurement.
{"formula": "Sr4RhSb", "space_group": "C2/c", "property": "magnetic ground state among collinear orders", "method": {"name": "r²SCAN", "program": "dft", "known_error": "On metals with no moment on V to Ni or in an f shell in our tests, it told rightly whether a magnet has a net moment or is an antiferromagnet in 4 of 7, gave moments to 7 of 18 that have no magnetic order, and made weak magnets' moments several times too large. Its competing phases and elements may have used any of our builds. Put on one zero, their energies agreed within 0.13 meV per atom in nine of ten, but about one magnetic run in fifty ended in another state."}, "notes": ["The moments are spins alone, and a site's is that within a sphere whose radius is about 0.4 of its atom's shortest bond.", "The values with spin–orbit coupling rest on a further run, with no atom moved and the spins started along c. All the others leave it out."], "caution": "Some of these results are doubtful; see the notes after them.", "values": {"magnetic_order": "ferromagnetic", "kind_of_order_is_decided_in_this_method": false, "net_moment_μB_per_formula_unit": 0.18, "magnetisation_T": 0.01, "site_moments_μB": {"Rh": 0.09}, "spin_polarisation_at_fermi_level_percent": -8, "with_spin_orbit": {"net_spin_moment_μB_per_formula_unit": 0.15}, "without_it_on_the_same_k_points": {"net_spin_moment_μB_per_formula_unit": 0.15}, "list_of_orders": [{"order": "parallel spins", "energy_meV_per_magnetic_atom": 0}, {"order": "no moments", "energy_meV_per_magnetic_atom": 22}]}, "structure": {"cell": {"a": 9.988, "b": 14.675, "c": 6.984, "beta": 121.51}, "sites": [["Sr", "8f", 0.117, 0.1725, 0.0854], ["Sr", "8f", 0.2198, 0.4423, 0.2957], ["Rh", "4e", 0, 0.0005, 0.25], ["Sb", "4e", 0, 0.6329, 0.25]], "relaxed_in": "r²SCAN", "starting_structure": "a calculated one from the Alexandria database"}, "ground_state": {"method": "r²SCAN", "program": "dft", "energy_above_hull_meV_per_atom": 57}, "notes_on_the_results": {"notes": ["A rougher run with slight opposed spins ended close enough in energy to parallel spins that those may not be the lowest, so the kind of order isn't decided.", "By their coarse meshes of k-points, the list's energies can be several meV off.", "The polarisation is averaged over about 0.1 eV, and is negative since it favours the minority spin.", "DFT often gives a metal weak moments that the real one lacks, so this one's may not be real.", "This is the lowest state found from seven collinear starts. The list's distances and energies, per Rh, are from rougher runs with fewer k-points, on the structure relaxed from parallel spins. With the two compared states relaxed and with the full k-points, the best other state lies 18.5 meV per Rh higher. One rougher run, whose opposed spins are slight within the atomic spheres, ended 6.7 meV per Rh above parallel spins, and isn't counted among the other states. So parallel spins may lead by less or not at all."]}}